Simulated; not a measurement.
{"formula": "K4ScNp3Se8", "space_group": "R-3m", "property": "magnetic ground state among collinear orders", "method": {"name": "r²SCAN+rVV10", "program": "dft", "known_error": "On compounds of Ce, Yb and the actinides in our tests, it told rightly whether a magnet has a net moment or is an antiferromagnet in 29 of 41, and gave moments to 30 of 43 that have no magnetic order."}, "notes": ["The moments are spins alone, and a site's is that within a sphere whose radius is about 0.4 of its atom's shortest bond.", "A label such as Se1 counts that element's sites, in the structure's order.", "The values with spin–orbit coupling rest on a further run, with no atom moved and the spins started along c. All the others leave it out. A small change in an actinide's spin doesn't show that the coupling matters little.", "A partly filled 5f shell has several states in r²SCAN, and a calculation can end in one that is up to 0.1 eV per atom above the lowest, with another gap and another ranking of the magnetic orders.", "The moments on neptunium are the spins alone, without the orbital moment, which opposes the spin and is usually as large or larger. The real moments on neptunium, and their order, may be quite different, or they may vanish.", "r²SCAN puts the filled 5f levels of neptunium too high and the empty ones too low, so the real gap may be much wider than r²SCAN's.", "The ground state's two gaps alone don't show whether spin–orbit coupling has inverted the bands.", "With spin–orbit coupling a gap in r²SCAN+rVV10 is usually too narrow, unless the bands are inverted, so it needn't be nearer the real one than the gap without."], "caution": "Some of these results are doubtful; see the notes after them.", "values": {"magnetic_order": "ferromagnetic", "kind_of_order_is_decided_in_this_method": false, "net_moment_μB_per_formula_unit": 12.0, "magnetisation_T": 0.3, "site_moments_μB": {"Sc": 0.05, "Np": 3.73, "Se1": -0.05}, "with_spin_orbit": {"sizes_of_spin_moments_μB": {"Np": 3.59}, "net_spin_moment_μB_per_formula_unit": 11.64}, "without_it_on_the_same_k_points": {"sizes_of_spin_moments_μB": {"Np": 3.73}, "net_spin_moment_μB_per_formula_unit": 12.0}, "list_of_orders": null}, "structure": {"cell": {"a": 8.465, "c": 22.587}, "sites": [["K", "3a", 0, 0, 0], ["K", "9e", 0.5, 0, 0], ["Sc", "3b", 0, 0, 0.5], ["Np", "9d", 0.5, 0, 0.5], ["Se", "6c", 0, 0, 0.2381], ["Se", "18h", 0.1584, 0.8416, 0.5685]], "relaxed_in": "r²SCAN+rVV10", "starting_structure": "a calculated one from the Alexandria database"}, "ground_state": {"method": "r²SCAN+rVV10", "program": "dft", "energy_above_hull_meV_per_atom": 12}, "notes_on_the_results": {"notes": ["The magnetic order is undecided, since the lowest states are too close to rank with confidence. One of them has opposed spins and no net moment, and the values are for another.", "This is the lowest state found from six collinear starts. With the full k-points, and relaxed only where that promised a gain, the best other state lies 0.1 meV per Np higher. The gap depends on the order: in r²SCAN+rVV10 and on the same k-points, another state, with opposed spins and no net moment, has a gap that is 0.10 eV wider.", "The runs that ranked the magnetic orders may have filled the f orbitals differently, so the energies of the first, rougher runs aren't listed.", "A run with spin–orbit coupling can settle in several states, so it was started both afresh and from the saved density of a run without the coupling. The start from the density gives the values with the coupling, since it ended 8 meV per Np atom below the fresh start, which had a gap of 0.21 eV. These starts can't rule out a still lower state. Each run that read the density was on the DFT code, and its time includes a repeat of the run that saved it."]}}